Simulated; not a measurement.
{"formula": "ThAgPO", "space_group": "P4/nmm", "property": "Seebeck coefficient against doping and temperature", "of": {"carriers": "electrons"}, "method": {"name": "Boltzmann equation at a constant relaxation time, on HSE06's bands with spin–orbit coupling, as our own script fitted them to its levels and r²SCAN's", "program": "The DFT code and BoltzTraP2 26.3.1", "known_error": "In our tests on five undoped semimetals at 300 K, it had the wrong sign in two, and missed the measured coefficients by 8 to 79 μV/K, while it gave another, Fe₂VAl, a false gap of about 1 eV. In later tests with the DFT code on ScAs and WSi₂, whose bands overlap by over 1 eV, it had the right signs, and missed their small coefficients by up to 7 μV/K. In our tests on 16 doped crystals with gaps under 1 eV in r²SCAN, it missed 66 measured coefficients by 20 μV/K in the median, and nine in ten by under 70. Our checks add no k-points between the lines that a note describes, so a value can occasionally be off by several times what they show, above all where many bands cross near an edge, as in a supercell."}, "notes": ["The undoped values hang on the gap, and the coefficient above all on the assumption that electrons and holes have the same relaxation time. At 300 K they hold only for a perfect crystal, since a real one's defects can outnumber so few carriers.", "Each mass is that of one parabolic band with as many electrons and the same conductivity or Seebeck coefficient. Those are of the electrons alone, and count the undoped crystal's own among them.", "The values without an axis are for grains of all orientations side by side.", "While one sign of carrier conducts, the coefficient depends on how the relaxation time changes with energy, and not on its length. The second set of values has scattering in proportion to the density of states, which in doped crystals missed measurements by more, nearly always falling short, and sometimes had the wrong sign.", "The highest power factor is sought among the dopings of 10¹⁷ to 10²¹ per cm³ that give the coefficient the carriers' own sign, and leave the Fermi level within 0.5 eV of the gap.", "Doping only moves the Fermi level in the static crystal's bands, which is crude at 10²¹ per cm³. Phonon drag and polarons are left out, and whether the crystal can be so doped or so heated isn't calculated.", "The remaining notes are on the crystal's structure and ground state.", "r²SCAN puts Cu's and Ag's filled d levels too high, so such a compound's gap is typically 0.6 to 1.1 eV too narrow, and can close."], "caution": "Some of these results are doubtful; see the notes after them.", "structure": {"origin_choice": 2, "cell": {"a": 3.973, "c": 8.843}, "sites": [["Th", "2c", 0.25, 0.25, 0.3467], ["Ag", "2a", 0.75, 0.25, 0], ["P", "2c", 0.25, 0.25, 0.7989], ["O", "2b", 0.75, 0.25, 0.5]], "relaxed_in": "r²SCAN", "starting_structure": "a calculated one from the Materials Project"}, "values": {"net_doping_per_cm3": [1e+18, 1e+19, 1e+20, 1e+21], "seebeck_coefficient_microvolt_per_K": {"300 K": [-297, -124, -36, null], "600 K": [-269, -203, -72, null], "900 K": [-93, -220, -105, null]}, "seebeck_coefficient_with_scattering_by_density_of_states_microvolt_per_K": {"300 K": [-249, -81, -6, null], "600 K": [-247, -145, -20, null], "900 K": [-130, -167, -42, null]}, "seebeck_coefficient_by_axis_microvolt_per_K": {"a": {"300 K": [-297, -124, -37, null], "600 K": [-275, -203, -74, null], "900 K": [-104, -224, -108, null]}, "c": {"300 K": [-300, -127, -26, null], "600 K": [-204, -199, -43, null], "900 K": [15, -180, -59, null]}}, "conductivity_over_relaxation_time_1e18_per_ohm_m_s": {"300 K": [0.16, 1.5, 10, null], "600 K": [0.19, 1.3, 10, null], "900 K": [0.61, 1.3, 9.4, null]}, "conductivity_over_relaxation_time_by_axis_1e18_per_ohm_m_s": {"a": {"300 K": [0.22, 2.0, 14, null], "600 K": [0.26, 1.8, 14, null], "900 K": [0.83, 1.8, 13, null]}, "c": {"300 K": [0.037, 0.35, 2.4, null], "600 K": [0.049, 0.32, 2.2, null], "900 K": [0.18, 0.31, 1.8, null]}}, "undoped_seebeck_coefficient_microvolt_per_K": {"300 K": -106, "600 K": -65, "900 K": -44}, "undoped_seebeck_coefficient_with_scattering_by_density_of_states_microvolt_per_K": {"300 K": -181, "600 K": -122, "900 K": -102}, "undoped_seebeck_coefficient_by_axis_microvolt_per_K": {"a": {"300 K": -128, "600 K": -80, "900 K": -57}, "c": {"300 K": 88, "600 K": 64, "900 K": 66}}, "undoped_conductivity_over_relaxation_time_1e18_per_ohm_m_s": {"300 K": 0.0026, "600 K": 0.12, "900 K": 0.58}, "undoped_conductivity_over_relaxation_time_by_axis_1e18_per_ohm_m_s": {"a": {"300 K": 0.0035, "600 K": 0.17, "900 K": 0.79}, "c": {"300 K": 0.00079, "600 K": 0.039, "900 K": 0.18}}, "undoped_carriers_of_each_sign_per_cm3": {"300 K": 9500000000000000.0, "600 K": 5.3e+17, "900 K": 2.8e+18}, "fermi_level_above_the_conduction_band_bottom_eV": {"300 K": [-0.02, 0.06, 0.29, null], "600 K": [-0.1, 0.03, 0.27, null], "900 K": [-0.12, -0.02, 0.25, null]}, "conductivity_mass_in_electron_masses": {"300 K": [0.18, 0.19, 0.27, null], "600 K": [0.2, 0.21, 0.28, null], "900 K": [0.23, 0.24, 0.3, null]}, "seebeck_mass_in_electron_masses": {"300 K": [0.21, 0.22, 0.26, null], "600 K": [0.23, 0.23, 0.27, null], "900 K": [0.24, 0.24, 0.27, null]}, "highest_power_factor_over_relaxation_time_1e10_W_per_m_K2_s": {"300 K": 2.3, "600 K": 6.2, "900 K": 11}, "doping_at_that_power_factor_per_cm3": {"300 K": 9e+18, "600 K": 3e+19, "900 K": 6e+19}, "seebeck_coefficient_at_that_power_factor_microvolt_per_K": {"300 K": -134, "600 K": -136, "900 K": -133}, "gap_of_these_bands_eV": 0.3}, "ground_state": {"method": "r²SCAN", "program": "dft", "energy_above_hull_meV_per_atom": 0, "magnetic_order": "none"}, "notes_on_the_results": {"notes": ["The bands are r²SCAN's, corrected by a fit to HSE06's own levels at 48 k-points. Near the edges the fit misses a point that is left out of it by about 1 meV, on average.", "The bands have a gap of 0.30 eV, against a gap of 0.09 eV in r²SCAN with spin–orbit coupling. HSE06 was made self-consistent on a thin k-mesh, which can widen a narrow gap by about 0.05 eV. HSE06 places f bands only roughly, so these results would be unreliable if the narrow f bands of Th lay near a band edge, which this calculation doesn't tell.", "Within 0.3 eV of their bottom, the conduction bands have minima at Z (one valley). Valleys with a barrier of under 15 meV between them count as one. Where two bands cross, the interpolation can make the crossing look like a valley.", "The sums count the calculated bands' states within 1.2 eV of the band edges, with BoltzTraP2's limit on the Fermi function's argument (fd._FD_XMAX) set to 60. For the second set, our script finds the mean squared velocity at each energy in bins of 0.005 meV, on up to eight randomly shifted k-meshes.", "BoltzTraP2 interpolated the bands from 211 k-points that symmetry leaves distinct, and misses further points near the edges by about 1 meV. The crystal's lattice planes lie up to 8.8 Å apart, so each k-point near a band edge was put on a line of 12 across the zone, at right angles to those planes. As a check, the sums were repeated with lines of half as many, and with a Fourier series that is smoother from one line to the next, and on a coarser mesh of the interpolated bands, each time with other random shifts. That changes the given tables of Seebeck coefficients and conductivities by 2% or less, with a coefficient's size taken as at least 86 μV/K and at most 500.", "The undoped crystal's own electrons and holes change the coefficient by 10 μV/K or more up to 10¹⁸ per cm³ at 600 K and up to 10¹⁹ at 900 K, and the second set's often at heavier doping and lower temperature too. Those values hang on the gap, and on giving electrons and holes the same relaxation time.", "A null Seebeck coefficient at one doping is where the Fermi level would lie over 0.5 eV beyond the gap, which wasn't calculated."]}, "run_times": {"this_property": ["r²SCAN+SOC single point with band energies, 3 runs (8 atoms, 128 k-points): from 13 s (bands at 40 k-points) to 15 s (bands at 43 k-points) on 16 vCPUs (AMD EPYC), summing to 42 s.", "r²SCAN+SOC single point with band energies, 3 runs (8 atoms, 128 k-points): from 20 s (bands at 8 k-points) to 22 s (bands at 10 k-points) on 4 vCPUs (AMD EPYC), summing to 64 s.", "Gaussian-process model of a hybrid's correction to the bands, 3 runs: 1 s each on 4 vCPUs (AMD EPYC), summing to 3 s.", "HSE06+SOC single point with band energies, 2 runs (8 atoms, 36 k-points, light settings): 59 s (bands at 21 k-points) and 59 s (bands at 17 k-points) on 16 vCPUs (AMD EPYC).", "r²SCAN+SOC single point with band energies (8 atoms, 128 k-points, bands at 104 k-points): 39 s on 16 vCPUs (Intel Xeon).", "BoltzTraP2, band interpolation and Boltzmann transport, 4 runs (8 atoms, 4 bands): from 14 s to 28 s (both of those: 211 irreducible k-points) on 4 vCPUs (AMD EPYC), summing to 85 s.", "BoltzTraP2, band interpolation and search for valleys (8 atoms, 4 bands, 113 irreducible k-points): 12 s on 4 vCPUs (AMD EPYC).", "Together these used 64 vCPU-minutes."]}}